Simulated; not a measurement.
{"material": "amorphous SiO₂/largely crystalline HfO₂ with an oxide layer of 75% Li and 25% Ga", "family": "dipole layers between amorphous silica and largely crystalline hafnia", "design": {"dopant": "Li", "codopant": "Ga", "share": 25}, "added_cations_1e14_per_cm2": {"Ga": 1.81, "Li": 5.44}, "method": "Learned potentials made this structure. NEP89 quenched the two films, and PET-MAD relaxed them, and then, with every mass set to 25 u, melted the middle of the stack at 5000 K, held it at 3200 K for 4.5 ps, cooled it to 1400 K in 9 ps and then to 100 K, and relaxed it. r²SCAN at 500 eV (PAW, Γ point, dipole correction) then relaxed it for up to 12 steps, towards 0.12 eV/Å. Atoms tagged 0 stayed where the potentials put them, and those tagged 2 moved as one body. The undoped stacks' and crystalline oxides' values were calculated beforehand in the DFT code, with the same PAW files. A threshold shift is the vacuum step of a blank, which is the same stack with a layer of HfO₂, less this stack's.", "check_against_measurements": "This method missed its check: for six elements, differences between mean shifts were 0.32 V off, where 0.25 was allowed and predicting no change gives 0.44. That supports a large change's direction, and not its size. The other quantities are unchecked. No measured shift was compared for Ga. No measured shift was compared for Li.", "limits": "There is no silicon channel, gate metal or fixed charge, and the layer was put at the interface by hand. The potentials have no explicit long-range electrostatics. PET-MAD's energies favour large dipoles more than r²SCAN's do, so it probably exaggerates differences between layers. The slab's free faces can set its gap. The melt's height is fixed by an assumed volume for each oxide, which the added thickness mostly repeats.", "note": "This is one small glass. Its step scatters from glass to glass by 0.6 to 1.2 V, depending on the layer, so only the mean of many is a prediction. A state's shares are as the DFT code divides it among the atoms, and another division would give other shares.", "zero_of_the_shifts": "The blank only adds HfO₂ to HfO₂, which should shift nothing, yet its vacuum step lies 0.26 ± 0.05 V from that of the stack with no layer, for an unknown cause. So the zero of these shifts is unsure by about that much, and those from the blank were mostly more negative than the measured ones.", "threshold_shift_of_all_cells_V": {"mean": -0.715, "standard_error": 0.075, "cells": 126, "mean_from_the_stack_with_no_layer": -0.449}, "r2SCAN": {"vacuum_step_hafnia_less_silica_eV": -0.24, "slab_gap_eV": 3.916, "highest_filled_state_shares": {"Si": 0.0, "O": 0.92, "Hf": 0.05, "Ga": 0.01, "Li": 0.03}, "lowest_empty_state_shares": {"Si": 0.22, "O": 0.67, "Hf": 0.05, "Ga": 0.01, "Li": 0.05}, "threshold_shift_V": -0.721, "largest_force_left_eV_per_angstrom": 0.097, "dopants": {"Ga": {"effective_coordination_number": 4.38, "oxygen_bond_angstrom": 1.882, "share_of_its_oxygens_on_Si": 0.5, "share_of_its_oxygens_on_Hf": 0.62}, "Li": {"effective_coordination_number": 2.78, "oxygen_bond_angstrom": 1.904, "share_of_its_oxygens_on_Si": 0.62, "share_of_its_oxygens_on_Hf": 0.46}}, "Si_O_Si_bridges": 43, "oxygens_on_one_Si": 10, "O_O_bonds": 0}, "structure_from_the_learned_potentials": {"cell_angstrom": [10.5, 10.5, 28.0], "elements": "Si O Si O O Si Si O Si O O O O Si O Si O O O O Si O Si O O Si Si Si O O O O Si O O Si O O O Si O O O Si O Si O O O O O O O Si Si O O O O O O O Si Si Si O Si O O Si O O Hf Hf Hf Hf Hf O O O Hf Hf O Hf Hf O O O O O O Hf O O O O O O Hf Hf O Hf O O O O O O Hf O O O Hf O Hf O Hf Hf O O O O O Hf O Hf O O O O O Hf Hf O Hf Hf O O O O O O O O Ga O O O Li O O O Li Li Li Li Ga Li", "tags": "11110010100100000000010111100001010100101010001010110011000111111111001122212222211122112112121211111212111212122212112122121212122112212111212211111111111111", "positions_angstrom": [[7.023, 4.725, 9.246], [4.645, 2.565, 12.066], [0.979, 0.598, 11.508], [9.606, 9.877, 16.575], [0.617, 8.298, 5.929], [5.634, 7.336, 8.609], [5.285, 4.0, 11.558], [6.863, 6.361, 9.059], [9.678, 8.26, 16.368], [8.092, 10.269, 8.005], [0.619, 5.64, 6.064], [5.184, 8.106, 9.964], [3.835, 1.949, 5.438], [0.667, 4.243, 6.894], [4.625, 6.351, 7.783], [8.202, 0.136, 6.41], [4.425, 3.103, 7.68], [7.179, 9.641, 5.598], [0.771, 4.534, 8.493], [8.822, 2.155, 8.639], [4.677, 1.736, 8.518], [5.695, 4.074, 9.961], [8.435, 2.931, 7.272], [2.886, 9.366, 9.51], [6.629, 4.283, 12.401], [2.994, 6.149, 11.615], [3.853, 1.29, 11.407], [1.352, 7.004, 6.524], [7.817, 1.752, 6.288], [5.42, 7.312, 5.437], [9.778, 3.491, 6.572], [0.785, 9.519, 10.941], [3.579, 0.453, 6.081], [8.763, 2.84, 12.43], [2.006, 3.444, 6.462], [3.932, 8.893, 10.67], [9.753, 10.49, 5.93], [1.272, 7.04, 8.158], [3.321, 7.762, 11.653], [5.799, 8.831, 6.003], [4.456, 10.248, 11.439], [2.869, 7.014, 5.976], [2.392, 1.122, 12.151], [7.788, 0.97, 9.053], [6.238, 1.427, 8.842], [0.658, 9.84, 6.426], [8.217, 4.396, 10.285], [2.009, 0.063, 5.872], [10.454, 6.44, 10.418], [0.725, 9.852, 8.035], [8.036, 0.244, 10.437], [8.635, 1.243, 14.655], [3.978, 0.544, 7.659], [3.627, 3.347, 6.284], [9.678, 6.914, 11.808], [1.143, 1.096, 9.934], [5.976, 8.555, 7.596], [4.214, 4.76, 5.685], [7.401, 4.099, 7.795], [10.483, 7.35, 13.142], [8.52, 7.996, 11.47], [3.806, 1.762, 9.871], [8.173, 4.226, 11.91], [1.054, 5.923, 9.336], [9.55, 1.881, 13.495], [4.359, 5.288, 11.834], [1.397, 10.022, 9.466], [8.915, 5.561, 12.439], [4.566, 9.791, 5.52], [4.319, 6.324, 6.18], [10.218, 0.726, 12.496], [2.446, 5.752, 10.138], [7.041, 4.567, 21.031], [9.628, 2.814, 22.13], [4.378, 9.816, 22.122], [3.023, 4.391, 16.651], [9.63, 9.814, 22.127], [8.481, 1.067, 22.555], [5.632, 6.315, 20.547], [2.91, 6.316, 20.742], [1.794, 4.567, 21.034], [5.65, 6.228, 18.412], [4.426, 4.626, 18.207], [0.284, 2.869, 18.369], [9.627, 6.313, 22.129], [5.672, 4.57, 22.506], [1.66, 9.977, 16.916], [1.554, 4.477, 18.963], [0.422, 8.069, 22.496], [2.371, 6.292, 17.35], [4.348, 1.096, 18.876], [1.794, 8.067, 21.026], [1.284, 5.021, 15.304], [8.48, 4.567, 22.558], [1.558, 1.085, 18.93], [0.421, 4.562, 22.504], [5.992, 7.57, 14.126], [9.571, 1.08, 18.394], [2.782, 8.18, 16.642], [2.974, 1.04, 17.417], [4.116, 9.828, 17.058], [7.043, 8.062, 21.028], [4.754, 7.403, 16.975], [2.907, 2.819, 20.746], [6.878, 1.047, 18.812], [1.683, 2.724, 16.91], [6.986, 2.734, 16.884], [0.383, 2.809, 20.548], [5.511, 2.784, 18.346], [8.162, 6.313, 20.736], [6.495, 8.116, 18.903], [5.628, 2.825, 20.546], [7.044, 1.067, 21.028], [2.907, 9.817, 20.734], [0.28, 9.894, 18.384], [5.67, 1.068, 22.495], [8.293, 1.043, 16.697], [5.673, 9.962, 18.4], [8.481, 8.06, 22.555], [8.478, 7.804, 15.429], [8.157, 2.818, 20.741], [3.231, 8.07, 22.553], [9.715, 4.837, 18.156], [4.378, 2.818, 22.132], [1.591, 8.176, 18.91], [1.792, 1.066, 21.028], [9.556, 2.833, 16.667], [3.231, 1.065, 22.554], [9.711, 7.864, 17.98], [0.38, 9.818, 20.542], [5.672, 8.067, 22.499], [6.506, 7.963, 15.887], [8.083, 4.453, 17.026], [3.23, 4.57, 22.563], [4.379, 6.317, 22.132], [0.67, 6.315, 18.44], [5.63, 9.812, 20.539], [0.334, 2.704, 14.007], [8.826, 4.871, 15.232], [6.88, 4.522, 18.884], [0.387, 6.312, 20.549], [2.045, 5.703, 12.802], [0.421, 1.062, 22.502], [8.154, 9.814, 20.746], [10.377, 3.89, 15.281], [6.844, 9.93, 16.648], [2.888, 7.657, 14.777], [0.594, 7.648, 15.889], [8.838, 6.384, 14.242], [3.896, 4.743, 15.037], [6.951, 6.147, 16.851], [4.2, 2.525, 16.794], [8.056, 8.927, 9.839], [2.496, 4.192, 13.855], [8.962, 9.883, 11.775], [6.834, 7.689, 12.489], [1.347, 6.715, 14.288], [4.395, 6.429, 14.366]]}, "structure_after_r2SCAN": {"cell_angstrom": [10.5, 10.5, 28.0], "elements": "Si O Si O O Si Si O Si O O O O Si O Si O O O O Si O Si O O Si Si Si O O O O Si O O Si O O O Si O O O Si O Si O O O O O O O Si Si O O O O O O O Si Si Si O Si O O Si O O Hf Hf Hf Hf Hf O O O Hf Hf O Hf Hf O O O O O O Hf O O O O O O Hf Hf O Hf O O O O O O Hf O O O Hf O Hf O Hf Hf O O O O O Hf O Hf O O O O O Hf Hf O Hf Hf O O O O O O O O Ga O O O Li O O O Li Li Li Li Ga Li", "tags": "11110010100100000000010111100001010100101010001010110011000111111111001122212222211122112112121211111212111212122212112122121212122112212111212211111111111111", "positions_angstrom": [[7.065, 4.74, 9.246], [4.779, 2.564, 12.068], [1.076, 0.695, 11.466], [9.962, 10.267, 16.449], [0.617, 8.298, 5.929], [5.634, 7.336, 8.609], [5.384, 4.014, 11.564], [6.863, 6.361, 9.059], [9.954, 8.641, 16.348], [8.092, 10.269, 8.005], [0.619, 5.64, 6.064], [5.219, 8.129, 9.948], [3.835, 1.949, 5.438], [0.667, 4.243, 6.894], [4.625, 6.351, 7.783], [8.202, 0.136, 6.41], [4.425, 3.103, 7.68], [7.179, 9.641, 5.598], [0.771, 4.534, 8.493], [8.822, 2.155, 8.639], [4.677, 1.736, 8.518], [5.77, 4.049, 9.964], [8.435, 2.931, 7.272], [2.925, 9.381, 9.482], [6.73, 4.336, 12.382], [3.064, 6.171, 11.568], [3.949, 1.32, 11.409], [1.352, 7.004, 6.524], [7.817, 1.752, 6.288], [5.42, 7.312, 5.437], [9.778, 3.491, 6.572], [0.851, 9.609, 10.939], [3.579, 0.453, 6.081], [9.018, 3.113, 12.371], [2.006, 3.444, 6.462], [3.978, 8.926, 10.646], [9.753, 10.49, 5.93], [1.272, 7.04, 8.158], [3.38, 7.782, 11.608], [5.799, 8.831, 6.003], [4.527, 10.271, 11.403], [2.869, 7.014, 5.976], [2.485, 1.166, 12.129], [7.788, 0.97, 9.053], [6.238, 1.427, 8.842], [0.658, 9.84, 6.426], [8.295, 4.503, 10.254], [2.009, 0.063, 5.872], [10.555, 6.486, 10.426], [0.725, 9.852, 8.035], [8.05, 0.289, 10.447], [8.867, 1.581, 14.598], [3.978, 0.544, 7.659], [3.627, 3.347, 6.284], [9.812, 7.078, 11.78], [1.23, 1.153, 9.877], [5.976, 8.555, 7.596], [4.214, 4.76, 5.685], [7.401, 4.099, 7.795], [10.624, 7.501, 13.117], [8.723, 8.204, 11.392], [3.838, 1.798, 9.88], [8.27, 4.423, 11.886], [1.105, 5.918, 9.331], [9.791, 2.153, 13.434], [4.402, 5.267, 11.795], [1.448, 10.067, 9.445], [8.887, 5.828, 12.376], [4.566, 9.791, 5.52], [4.319, 6.324, 6.18], [10.325, 0.93, 12.432], [2.516, 5.744, 10.096], [7.476, 5.0, 20.828], [10.063, 3.247, 21.927], [4.813, 10.25, 21.92], [3.375, 4.782, 16.546], [10.065, 10.247, 21.924], [8.916, 1.501, 22.352], [6.066, 6.748, 20.344], [3.345, 6.749, 20.54], [2.229, 5.0, 20.831], [6.032, 6.64, 18.224], [4.818, 5.033, 18.065], [0.682, 3.281, 18.199], [10.062, 6.746, 21.926], [6.107, 5.003, 22.303], [2.027, 10.404, 16.695], [1.954, 4.896, 18.738], [0.856, 8.502, 22.293], [2.805, 6.696, 17.21], [4.756, 1.517, 18.675], [2.229, 8.501, 20.823], [1.588, 5.328, 15.283], [8.915, 5.0, 22.355], [1.982, 1.501, 18.737], [0.856, 4.996, 22.301], [6.264, 8.0, 13.967], [9.978, 1.486, 18.292], [3.129, 8.589, 16.518], [3.366, 1.444, 17.217], [4.489, 10.218, 16.887], [7.478, 8.495, 20.825], [5.103, 7.803, 16.788], [3.342, 3.252, 20.543], [7.302, 1.446, 18.592], [2.045, 3.094, 16.718], [7.346, 3.161, 16.718], [0.818, 3.242, 20.345], [5.89, 3.217, 18.161], [8.597, 6.746, 20.533], [6.878, 8.53, 18.69], [6.063, 3.258, 20.344], [7.479, 1.5, 20.825], [3.342, 10.251, 20.532], [0.682, 10.321, 18.211], [6.105, 1.502, 22.292], [8.626, 1.433, 16.661], [6.051, 10.375, 18.217], [8.916, 8.493, 22.352], [8.797, 8.203, 15.349], [8.592, 3.252, 20.538], [3.666, 8.504, 22.35], [10.103, 5.257, 17.953], [4.813, 3.252, 21.93], [2.025, 8.613, 18.661], [2.227, 1.5, 20.826], [9.901, 3.194, 16.552], [3.666, 1.498, 22.351], [10.008, 8.336, 17.978], [0.815, 10.251, 20.339], [6.106, 8.5, 22.296], [6.819, 8.384, 15.718], [8.452, 4.866, 16.851], [3.665, 5.003, 22.36], [4.814, 6.751, 21.929], [1.044, 6.738, 18.196], [6.065, 10.246, 20.337], [0.625, 2.932, 13.887], [9.198, 5.193, 15.049], [7.286, 4.963, 18.693], [0.822, 6.745, 20.346], [2.102, 5.823, 12.766], [0.856, 1.495, 22.299], [8.589, 10.247, 20.543], [10.719, 4.167, 15.14], [7.192, 10.333, 16.48], [3.063, 8.019, 14.639], [0.838, 7.861, 15.967], [9.091, 6.751, 14.19], [4.208, 5.172, 14.912], [7.284, 6.532, 16.631], [4.572, 2.951, 16.617], [8.288, 9.032, 9.776], [2.818, 4.498, 13.837], [9.02, 10.069, 11.819], [7.05, 7.932, 12.327], [1.566, 6.975, 14.25], [4.652, 6.886, 14.298]]}, "run_times": ["melt and quench of 2 cells with the learned potential PET-MAD, 64 runs (158 atoms): 2,067 to 6,569 s each on 4 vCPUs (AMD EPYC, Intel Xeon).", "r²SCAN relaxation, 126 runs (158 atoms): 96 to 869 s each on 16 vCPUs (AMD EPYC, Intel Xeon).", "HSE06 single point, 4 runs (158 atoms): 362 to 880 s each on 16 vCPUs (AMD EPYC, Intel Xeon)."]}